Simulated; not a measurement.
{"formula": "ZnBe3Te4", "space_group": "P-43m", "property": "refractive index and optical absorption", "method": {"name": "r²SCAN with spin–orbit coupling, by independent particles, with the shift that would give HSE06's gap without the coupling, and without excitons, local fields or phonons", "program": "dft", "known_error": "In our tests it missed 15 measured gaps of compounds of Tl, Pb or Bi by 0.4 eV on average, mostly too low, and eight refractive indices were 4% too high."}, "notes": ["Each transition is smeared by 0.1 eV, which limits how well an onset is placed.", "The onsets share the error of HSE06's gap. In our tests on 150 semiconductors to which it gave 1 to 4 eV, HSE06 missed the measured gap by 0.3 eV on average, and was up to about 1 eV too narrow in ionic ones.", "The remaining notes are on the crystal's structure and ground state.", "The gap in r²SCAN is typically 20 to 30% too narrow, by our tests.", "With spin–orbit coupling a gap in r²SCAN is usually too narrow, so it needn't be nearer the real one than the gap without."], "caution": "Some of these results are doubtful; see the notes after them.", "structure": {"cell": {"a": 5.777}, "sites": [["Zn", "1a", 0, 0, 0], ["Be", "3c", 0, 0.5, 0.5], ["Te", "4e", 0.2596, 0.2596, 0.2596]], "relaxed_in": "r²SCAN", "starting_structure": "a calculated one, made by putting other elements into a structure from the Materials Project or the Crystallography Open Database and relaxing it with the learned potential PET-OMat"}, "values": {"refractive_index_at_long_wavelengths": 2.63, "electronic_permittivity": 6.89, "refractive_index_at_589_nm": 2.79, "abbe_number": null, "onset_of_direct_absorption_at_1_per_μm_eV": 3.31, "onset_above_band_gap_eV": 0.89, "onset_of_direct_absorption_at_10_per_μm_eV": 4.03, "direct_absorption_at_589_nm_per_μm": 0, "efficiency_of_an_ideal_solar_cell_0.5_μm_thick_by_direct_absorption_percent": 5.3}, "ground_state": {"method": "r²SCAN", "program": "dft", "energy_above_hull_meV_per_atom": 17, "magnetic_order": "none"}, "notes_on_the_results": {"notes": ["Every transition is moved up by 0.45 eV, which without the coupling would make the least direct gap 2.71 eV, as in HSE06. The coupling narrows r²SCAN's least direct gap by 0.28 eV, to 1.98 eV, which the shift makes 2.43 eV. It narrows r²SCAN's band gap by 0.28 eV, and the same change turns the 2.71 eV in HSE06 into 2.43 eV.", "Direct absorption that is under 1 per μm, but can still matter in a thick piece, begins at the least direct gap of 2.43 eV.", "Up to 9 eV, the mean ε₂, smoothed, has a peak of 21 at 5.7 eV.", "The index rises by 0.1425 from 656 to 486 nm, for an Abbe number of 12.6, which doesn't count, since the crystal absorbs at or near those wavelengths.", "Sunlight (AM1.5G) offers 7.2 mA/cm² above the band gap of 2.43 eV, of which a film 500 nm thick on a mirror, with no reflection at its front, absorbs 2.8. With only the radiative loss of a perfect absorber with that gap, a film's efficiency would be 5.3%.", "Without the coupling, by the same functional and shift, absorption would reach 1 per μm at 3.28 eV, which is 0.57 eV above its band gap of 2.71 eV; the index at 589 nm would be 2.79; a film's efficiency would be 4.0%."]}, "run_times": {"this_property": ["r²SCAN single point (8 atoms, 54 k-points): 3 s on 4 vCPUs (AMD EPYC).", "HSE06 single point (8 atoms, 54 k-points): 14 s on 16 vCPUs (AMD EPYC).", "r²SCAN+SOC single point with band energies (8 atoms, 54 k-points, with a search for the band edges): 21 s on 16 vCPUs (AMD EPYC).", "r²SCAN+SOC single point with independent-particle optics (8 atoms, 5×5×5 k-mesh, 20×20×20 k-mesh for the optics, 72 empty bands): 12 min on 16 vCPUs (AMD EPYC).", "r²SCAN single point with independent-particle optics (8 atoms, 5×5×5 k-mesh, 20×20×20 k-mesh for the optics, 36 empty bands): 45 s on 16 vCPUs (AMD EPYC).", "r²SCAN single point with independent-particle optics (8 atoms, 5×5×5 k-mesh, 36 empty bands): 41 s on 4 vCPUs (AMD EPYC).", "Together these used 3.7 vCPU-hours."]}}